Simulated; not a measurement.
{"formula": "Zr2Pd9Au", "space_group": "P4/mmm", "property": "relaxed structure and formation energy", "method": {"name": "r²SCAN", "program": "dft", "known_error": "On alloys and other crystals with few anions or none in our tests, it missed measured formation enthalpies by 0.05 eV per atom and volumes by 1.5% on average. Its competing phases and elements may have used any of our builds. Put on one zero, their energies agreed within 0.13 meV per atom in nine of ten, but about one magnetic run in fifty ended in another state."}, "notes": ["A learned potential took the relaxation's first steps, and DFT finished it. No distortion of lower symmetry was looked for, except any that an order of spins or orbitals brings, so the crystal may be unstable against one.", "The values with spin–orbit coupling rest on a further run, with no atom moved. All the others leave it out.", "The hull is built from a list of measured and predicted phases of these elements, in the same method. Most of those were relaxed by a learned potential and then loosely by DFT, which in a few left the potential's cell as it was.", "In our tests the cohesive energies of 22 transition metals missed by 0.4 eV per atom on average, and a compound carries its elements' errors in proportion.", "The states at the Fermi level are averaged over about 0.1 eV.", "A label such as Pd1 counts that element's sites, in the structure's order.", "The formation energy is relative to ω-Zr (lower in r²SCAN than its usual form), fcc Pd (ferromagnetic in r²SCAN, unlike the real metal; the moments lower that metal by about 10 meV per Pd atom) and fcc Au.", "Our list of phases has no other structure of this formula, so none was compared."], "structure": {"cell": {"a": 3.989, "c": 11.986}, "sites": [["Zr", "2g", 0, 0, 0.3286], ["Pd", "1c", 0.5, 0.5, 0], ["Pd", "2e", 0, 0.5, 0.5], ["Pd", "2h", 0.5, 0.5, 0.3358], ["Pd", "4i", 0, 0.5, 0.1711], ["Au", "1a", 0, 0, 0]], "relaxed_in": "r²SCAN", "before_relaxation": {"source": "a calculated one from the Alexandria database", "space_group": "P4/mmm", "cell": {"a": 4.028, "c": 12.079}, "sites": [["Zr", "2g", 0, 0, 0.3286], ["Pd", "1c", 0.5, 0.5, 0], ["Pd", "2e", 0, 0.5, 0.5], ["Pd", "2h", 0.5, 0.5, 0.3356], ["Pd", "4i", 0, 0.5, 0.1706], ["Au", "1a", 0, 0, 0]]}}, "values": {"formation_energy_eV_per_atom": -0.626, "energy_above_hull_meV_per_atom": 0, "cohesive_energy_eV_per_atom": 4.93, "band_gap_eV": 0.0, "states_at_fermi_level_per_eV_per_atom": 0.29, "unenhanced_sommerfeld_coefficient_mJ_per_K2_per_mol_of_atoms": 0.68, "density_g_per_cm3": 11.64, "volume_Å3_per_atom": 15.89, "magnetic_order": "none", "formation_energy_with_spin_orbit_eV_per_atom": -0.624, "band_gap_with_spin_orbit_eV": 0.0, "states_at_fermi_level_with_spin_orbit_per_eV_per_atom": 0.3, "dimensions_of_bonding": 3, "is_polar": false, "nearest_neighbours_Å": {"Zr–Pd": 2.75, "Pd–Pd": 2.8, "Pd–Au": 2.82}, "neighbours": {"Zr": "12 Pd (4 at 2.75, 4 at 2.82 and 4 at 2.86 Å) [cuboctahedron]", "Pd1": "4 Au at 2.82 Å and 8 Pd at 2.86 Å [cuboctahedron]", "Pd2": "8 Pd (4 at 2.80 and 4 at 2.82 Å) and 4 Zr at 2.86 Å [cuboctahedron]", "Pd3": "8 Pd (4 at 2.80 and 4 at 2.81 Å) and 4 Zr at 2.82 Å [cuboctahedron]", "Pd4": "2 Zr at 2.75 Å, 8 Pd (2 at 2.81, 4 at 2.82 and 2 at 2.86 Å) and 2 Au at 2.86 Å [cuboctahedron]", "Au": "12 Pd (4 at 2.82 and 8 at 2.86 Å) [cuboctahedron]"}, "shortest_distances_of_other_pairs_Å": {"Zr–Au": 3.94, "Zr–Zr": 3.99, "Au–Au": 3.99}, "lowest_mixture_of_other_formulas": [{"formula": "ZrPd5", "space_group": "Cmmm", "share_of_atoms": 0.375, "formation_energy_eV_per_atom": -0.617, "structure_is_by_analogy": true}, {"formula": "ZrPd6Au2", "space_group": "P4_2/mnm", "share_of_atoms": 0.375, "formation_energy_eV_per_atom": -0.464, "structure_is_from": "Alexandria"}, {"formula": "ZrPd3", "space_group": "P6_3/mmc", "share_of_atoms": 0.25, "formation_energy_eV_per_atom": -0.847, "structure_is_from": "the Materials Project"}], "energy_above_that_mixture_meV_per_atom": -9}, "notes_on_the_results": {"notes": ["The relaxed crystal is itself among the listed phases, one from Alexandria.", "No lower state came from starting with parallel or opposed spins."]}, "run_times": {"relaxation_and_ground_state": ["The learned potential PET-MAD, first guess at the structure, which DFT may not use (12 atoms): 12 s on 4 vCPUs (AMD EPYC).", "r²SCAN single point, 9 runs (12 atoms): from 11 s (50 k-points, spin-polarised) to 20 s (486 k-points) on 4 vCPUs (AMD EPYC), summing to 2.2 min.", "r²SCAN single point, 3 runs (24 atoms, spin-polarised, light settings): from 14 s (100 k-points) to 21 s (128 k-points) on 16 vCPUs (AMD EPYC), summing to 50 s.", "r²SCAN relaxation (12 atoms, 196 k-points, 6 steps): 11 s on 16 vCPUs (AMD EPYC).", "r²SCAN single point with band energies (12 atoms, 256 k-points, bands at 126 k-points): 8 s on 16 vCPUs (AMD EPYC).", "r²SCAN single point with density of states (12 atoms, 150 k-points, 1,200-point k-mesh for the density of states): 12 s on 16 vCPUs (AMD EPYC).", "r²SCAN+SOC single point with density of states (12 atoms, 150 k-points, 1,200-point k-mesh for the density of states): 44 s on 16 vCPUs (AMD EPYC).", "Together these used 43 vCPU-minutes."]}}